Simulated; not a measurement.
{"formula": "NpNBr", "space_group": "R-3m", "property": "magnetic ground state among collinear orders", "method": {"name": "r²SCAN+rVV10", "program": "dft", "known_error": "On compounds of Ce, Yb and the actinides in our tests, it told rightly whether a magnet has a net moment or is an antiferromagnet in 29 of 41, and gave moments to 30 of 43 that have no magnetic order."}, "notes": ["The moments are spins alone, and a site's is that within a sphere whose radius is about 0.4 of its atom's shortest bond.", "The values with spin–orbit coupling rest on a further run, with no atom moved and the spins started along c. All the others leave it out. A small change in an actinide's spin doesn't show that the coupling matters little.", "A partly filled 5f shell has several states in r²SCAN, and a calculation can end in one that is up to 0.1 eV per atom above the lowest, with another gap and another ranking of the magnetic orders.", "The moments on neptunium are the spins alone, without the orbital moment, which opposes the spin and is usually as large or larger. The real moments on neptunium, and their order, may be quite different, or they may vanish.", "r²SCAN puts the filled 5f levels of neptunium too high and the empty ones too low, so the real gap may be much wider than r²SCAN's, as it was by 1.5 to 2 eV in our tests of three dioxides.", "The ground state's two gaps alone don't show whether spin–orbit coupling has inverted the bands."], "caution": "Some of these results are doubtful; see the notes after them.", "structure": {"cell": {"a": 3.854, "c": 29.952}, "sites": [["Np", "6c", 0, 0, 0.1195], ["N", "6c", 0, 0, 0.1954], ["Br", "6c", 0, 0, 0.3852]], "relaxed_in": "r²SCAN+rVV10", "starting_structure": "a calculated one from the Alexandria database"}, "values": {"magnetic_order": "antiferromagnetic", "kind_of_order_is_decided_in_this_method": true, "net_moment_μB_per_formula_unit": 0.0, "site_moments_μB": {"Np": [2.53, -2.53], "N": [0.07, -0.07]}, "with_spin_orbit": {"sizes_of_spin_moments_μB": {"Np": 2.34}}, "without_it_on_the_same_k_points": {"sizes_of_spin_moments_μB": {"Np": 2.53}}}, "ground_state": {"method": "r²SCAN+rVV10", "program": "dft", "energy_above_hull_meV_per_atom": 48}, "notes_on_the_results": {"notes": ["By their coarse meshes of k-points, the list's energies can be several meV off.", "The crystal lies 48 meV per atom above another structure of this formula, one built by analogy with a form of UNBr, in space group P4/nmm.", "Spins are opposed in all of the Np–Np pairs at 3.60 Å and in none at 3.85 Å. The spins form (001) layers 2.8 to 7.2 Å apart, two up and two down.", "This is the lowest state found from 21 collinear starts. The list's distances and energies, per Np, are from rougher runs with fewer k-points, on one structure close to the final one. With the two compared states relaxed and with the full k-points, this state lies 18.6 meV per Np below parallel spins. The list leaves out further states, from +0.3 up. In the list, the state at 0 is a metal.", "The starting structure's symmetry leaves electrons in a partly filled degenerate level, so strains that split it were tried too, and led to this state. Parallel spins weren't found with the same distortion, so the small difference between the two may hold more than a coupling of the spins.", "Spin–orbit coupling, which the search of orders leaves out, splits an f shell's levels by itself, so the real crystal may gain nothing by distorting.", "A distortion to a lower symmetry strains the crystal by up to 1.3% and shifts atoms by up to 0.05 Å, which is averaged out in the structure that is given. Before that averaging, Np has 4 N (1 at 2.22, 1 at 2.27 and 2 at 2.33 Å)."]}}